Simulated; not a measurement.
{"formula": "TeI4", "space_group": "I4_1/amd", "property": "relaxed structure and ground state", "method": {"name": "SCAN", "program": "VASP 6.6.1", "in_general": "The crystal is relaxed with density functional theory in VASP, a plane-wave PAW code, using SCAN, a meta-GGA functional, with spin. DFT starts from a learned potential's guess (PET-MAD or PET-OMat) where that lies near the starting structure, and from the starting structure too where the guess goes far. A few collinear magnetic orders are tried wherever a moment survives, and the relaxation keeps the starting symmetry unless such an order lowers it. All this is at 0 K, for perfectly ordered crystals, without zero-point energy, spin–orbit coupling, a Hubbard U or long-range dispersion forces. VASP gives the energies, forces and stresses, and our own optimiser moves the atoms and the cell, with the stress corrected for the finite cutoff.", "caveats": ["Spin–orbit coupling, which is left out, may narrow this gap. In our tests on 207 iodides, pooled over methods from PBE and r²SCAN to hybrids and G₀W₀, it took 0.2 eV off the gap in the median, and up to 0.5."]}, "values": {"volume_Å3_per_atom": 44.29, "density_g_per_cm3": 4.76, "formation_energy_eV_per_atom": -0.125, "band_gap_eV": 1.82, "least_direct_gap_eV": 1.85, "magnetic_order": "none"}, "structure": {"origin_choice": 2, "cell": {"a": 17.204, "c": 11.971}, "sites": [["Te", "16h", 0, 0.1119, 0.23], ["I", "16h", 0, 0.1239, 0.501], ["I", "16h", 0, 0.127, -0.0013], ["I", "32i", 0.1213, 0.0041, 0.2407]], "relaxed_in": "SCAN", "starting_structure": "a calculated one from the Materials Project", "before_relaxation": {"space_group": "I4_1/amd", "origin_choice": 2, "cell": {"a": 17.337, "c": 12.095}, "sites": [["Te", "16h", 0, 0.1116, 0.23], ["I", "16h", 0, 0.124, 0.5014], ["I", "16h", 0, 0.1259, 0.0015], ["I", "32i", 0.1201, 0.0045, 0.2399]]}}, "notes_on_the_results": {"notes": ["Relaxed TeI₄: space group I4_1/amd, 40 atoms in the primitive cell, 44.29 Å³ per atom, 4.76 g/cm³", "Neighbours: Te has 6 I (3 at 2.78 to 2.80 and 3 at 3.23 to 3.25 Å). I1 has 3 Te (2 at 3.23 and 1 at 3.25 Å). I2 has 1 Te at 2.78 Å. I3 has 1 Te at 2.80 Å.", "The strongest bonds, judged by their lengths, form separate Te₄I₁₆ groups, and the shortest contact between those is I–I at 4.20 Å.", "Formation energy: −0.125 eV per atom, from trigonal Te (space group P3_121) and solid I₂ (space group Cmce).", "Magnetism: no moments survive from a start with parallel spins.", "Band gap (SCAN): 1.82 eV, indirect, from the zone-boundary point k = (0.5, 0, 0.5) to a point near k = (0, 0, 0.53). At their nearest, the two edges' k-points lie 0.18 Å⁻¹ apart. The least direct gap is 1.85 eV, at a point near k = (0.31, 0, 0.48). Spin–orbit coupling, which is left out, may narrow this gap. In our tests on 207 iodides, pooled over methods from PBE and r²SCAN to hybrids and G₀W₀, it took 0.2 eV off the gap in the median, and up to 0.5. Here k is in the reciprocal axes of the conventional cell."]}, "run_times": {"this_calculation": ["The learned potential PET-MAD, first guess at the structure, which DFT may not use (40 atoms): 12 s on 4 vCPUs (AMD EPYC).", "VASP, SCAN single point (40 atoms, 4 k-points, spin-polarised, light settings): 39 min on 4 vCPUs (AMD EPYC).", "The learned potential PET-OMat, finite-difference Hessian to precondition DFT's relaxation, 2 runs (40 atoms): 9 to 12 s each on 4 vCPUs.", "VASP, SCAN relaxation, 2 runs (40 atoms): 21 min (4 k-points, 4 steps) and 24 min (3×3×3 k-mesh, 3 steps) on 16 vCPUs.", "VASP, SCAN single point with band energies (40 atoms, 2×2×2 k-mesh, bands at 153 k-points): 2.0 h on 16 vCPUs (Intel Xeon).", "Together these used 46 vCPU-hours."]}}